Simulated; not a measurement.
{"formula": "CrP2O6", "space_group": "C2/c", "property": "Bader charges", "method": {"name": "r²SCAN+U (U = 1 eV on Cr), with Bader's analysis of the density", "program": "our DFT code", "known_error": "In our tests on over 100 crystals, our DFT code's and VASP's mean charges of an element differed by 0.01 e in the median, and by about 0.3 e at most, in perchlorates, where our DFT code's match a calculation with all the electrons."}, "notes": ["Sites are numbered by element in the order of the structure's list, and are given only where an element's atoms differ by 0.05 e or more.", "A Bader charge is not an oxidation state: in a salt it's usually smaller, and in an alloy it also counts how the atoms share the space.", "Our own script averages the atoms' charges, and gives any maximum of the density on a bond between two like atoms of a non-metal or metalloid to those atoms.", "The remaining notes are on the crystal's structure and ground state.", "In our tests on oxides, the gap in r²SCAN with a U missed measured ones by 0.5 eV on average, and was about as often too wide as too narrow.", "r²SCAN+U can choose the wrong magnetic order, or give one to a crystal that really has none."], "structure": {"cell": {"a": 10.227, "b": 11.886, "c": 4.608, "beta": 105.19}, "sites": [["Cr", "4e", 0, 0.2149, 0.25], ["P", "8f", 0.2207, 0.4243, 0.4498], ["O", "8f", 0.1262, 0.332, 0.4735], ["O", "8f", 0.1311, 0.0954, 0.4393], ["O", "8f", 0.1818, 0.4651, 0.1086]], "relaxed_in": "r²SCAN+U (U = 1 eV on Cr)", "starting_structure": "a calculated one from the Alexandria database"}, "values": {"mean_charges_e": {"Cr": 1.55, "P": 3.89, "O": -1.55}, "charges_of_unlike_sites_e": {"O1": -1.53, "O2": -1.53, "O3": -1.6}, "mean_basin_volumes_Å3": {"Cr": 16.9, "P": 2.9, "O": 17.4}}, "ground_state": {"method": "r²SCAN+U", "program": "our DFT code", "energy_above_hull_meV_per_atom": 79, "magnetic_order": "antiferromagnetic"}, "notes_on_the_results": {"notes": ["The basins leave out 6% of the cell, where the density is under 0.001 electrons per bohr³.", "The remaining notes are on the crystal's structure and ground state.", "Another structure of this formula, one from the Materials Project in space group C2/c too but with its atoms arranged differently, lies 28 meV per atom below the crystal."]}, "run_times": {"this_property": ["Our DFT code, r²SCAN+U single point with Bader charges (36 atoms, 72 k-points, spin-polarised): 30 s on 16 vCPUs (AMD EPYC)."]}}